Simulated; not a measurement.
{"formula": "C9H9ClCuN5", "space_group": "P-1", "property": "band gap", "method": {"name": "HSE06, without phonons or spin–orbit coupling, but for the values that name the coupling", "program": "dft", "known_error": "In our tests on 80 compounds of Cu or Ag, HSE06 missed the measured gap by 0.35 eV on average, and was usually too narrow."}, "notes": ["Coordinates of k are in the reciprocal axes of the conventional cell.", "The remaining notes are on the crystal's structure and ground state.", "r²SCAN binds monovalent Cu in halides too weakly against divalent Cu and the metal, by 0.3 to 0.5 eV for each Cu atom in our tests against measurement. So it makes the real CuCl, CuBr and CuI unstable, and halides with less Cu too stable."], "structure": {"cell": {"a": 7.215, "b": 7.451, "c": 9.702, "alpha": 82.77, "beta": 77.56, "gamma": 85.23}, "sites": [["Cu", "2i", 0.1623, 0.3305, 0.3871], ["C", "2i", 0.0796, 0.1458, 0.6637], ["C", "2i", 0.1729, 0.8103, 0.9277], ["C", "2i", 0.1957, 0.1094, 0.5211], ["C", "2i", 0.1983, 0.5871, 0.1337], ["C", "2i", 0.2828, 0.7157, 0.0267], ["C", "2i", 0.3689, 0.184, 0.4628], ["C", "2i", 0.4379, 0.3307, 0.8752], ["C", "2i", 0.4665, 0.547, 0.2301], ["C", "2i", 0.47, 0.7555, 0.0213], ["N", "2i", 0.0135, 0.212, 0.064], ["N", "2i", 0.0663, 0.0949, 0.1627], ["N", "2i", 0.0864, 0.9933, 0.7736], ["N", "2i", 0.239, 0.9398, 0.8252], ["N", "2i", 0.2875, 0.5055, 0.2341], ["H", "2i", 0.0708, 0.8287, 0.3383], ["H", "2i", 0.0551, 0.5481, 0.1401], ["H", "2i", 0.1289, 0.2634, 0.6989], ["H", "2i", 0.1598, -0.0083, 0.479], ["H", "2i", 0.2918, 0.3047, 0.8781], ["H", "2i", 0.4291, 0.2726, 0.5204], ["H", "2i", 0.4666, 0.1264, 0.3758], ["H", "2i", 0.4583, 0.1483, 0.0625], ["H", "2i", 0.4648, 0.5222, 0.6877], ["Cl", "2i", 0.1501, 0.614, 0.596]], "relaxed_in": "r²SCAN+rVV10", "starting_structure": "a measured one from the Crystallography Open Database"}, "values": {"band_gap_eV": 3.79, "gap_type": "indirect, but nearly direct", "valence_top_at": "zone-boundary point k = (0, 0, 0.5)", "conduction_bottom_at": "Γ", "least_direct_gap_eV": 3.81, "least_direct_gap_at": "Γ", "band_gap_with_spin_orbit_eV": 3.78}, "ground_state": {"method": "r²SCAN+rVV10", "program": "dft", "energy_above_hull_meV_per_atom": 281, "band_gap_eV": 2.59, "magnetic_order": "none"}, "notes_on_the_results": {"notes": ["The gap with spin–orbit coupling is HSE06's, less the 0.01 eV that the coupling takes from the gap in r²SCAN on this structure.", "The remaining notes are on the crystal's structure and ground state.", "Its volume ends 6% smaller than in the measured structure from which it began. The calculation leaves out thermal and zero-point expansion."]}, "run_times": {"this_property": ["HSE06 single point with band energies (50 atoms, 24 k-points, bands at 4 k-points): 36 s on 32 vCPUs (AMD EPYC).", "r²SCAN single point, 2 runs (50 atoms): 10 s (24 k-points) and 20 s (75 k-points) on 16 vCPUs (AMD EPYC).", "r²SCAN single point with band energies, 2 runs (50 atoms, 24 k-points): 13 s (bands at 15 k-points) and 38 s (bands at 107 k-points) on 16 vCPUs (AMD EPYC).", "r²SCAN+SOC single point with band energies (50 atoms, 24 k-points, with a search for the band edges over many further k-points): 51 s on 16 vCPUs (AMD EPYC).", "Together these used 54 vCPU-minutes.", "Of these, the runs added for a study of the band edges with spin–orbit coupling (methods run: r²SCAN, r²SCAN+SOC) used 35 vCPU-minutes.", "A calculation may also rest on runs that weren't added for it."]}}